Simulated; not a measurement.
{"formula": "Ca6Si6O17(OH)2", "space_group": "P-1", "property": "effective masses", "method": {"name": "r²SCAN without spin–orbit coupling or phonons, as the bare bands' conductivity masses, averaged over each edge's carriers at 300 K", "program": "The DFT code and BoltzTraP2 26.3.1", "known_error": "We have no test on bands as narrow as its holes', whose masses depend strongly on the functional, and whose real carriers often hop as small polarons, while in our tests the electrons' masses of 12 semiconductors were 8% off HSE06's."}, "notes": ["A carrier's mass is the harmonic mean over directions.", "The distance to the next band is the least at one k-point, among the states within 0.1 eV of the edge.", "Values are capped at 50 mₑ. A heavier mass is only rough, and the interpolation's noise can make it far too light.", "The remaining notes are on the crystal's structure and ground state.", "The gap in r²SCAN is typically 20 to 30% too narrow, by our tests."], "values": {"electron_mass_mₑ": 0.53, "electron_masses_by_direction_mₑ": {"at 3° from the normal to the bc plane": 0.51, "at 3° from b": 0.53, "at 5° from the normal to the ab plane": 0.55}, "electron_density_of_states_mass_mₑ": 0.52, "effective_density_of_conduction_states_at_300_K_per_cm3": 9.4e+18, "conduction_bottom_at": "Γ", "distance_to_the_next_conduction_band_eV": 1.42, "hole_mass_mₑ": 3.5, "hole_masses_by_direction_mₑ": {"at 2° from c": 1.2, "at 4° from the normal to the ac plane": 40, "at 4° from a": "over 50"}, "hole_density_of_states_mass_mₑ": 6.7, "effective_density_of_valence_states_at_300_K_per_cm3": 4.3e+20, "valence_top_at": "Γ", "distance_to_the_next_valence_band_eV": 0.14}, "structure": {"cell": {"a": 7.036, "b": 7.362, "c": 8.705, "alpha": 102.19, "beta": 90.49, "gamma": 90.06}, "sites": [["Ca", "1a", 0, 0, 0], ["Ca", "1c", 0, 0.5, 0], ["Ca", "2i", 0.1539, 0.343, 0.3583], ["Ca", "2i", 0.1565, 0.8387, 0.3661], ["H", "2i", 0.3606, 0.5497, 0.1878], ["Si", "2i", 0.2678, 0.2174, 0.7111], ["Si", "2i", 0.2691, 0.6377, 0.712], ["Si", "2i", 0.4452, 0.0451, 0.1825], ["O", "1d", 0.5, 0, 0], ["O", "2i", 0.1165, 0.7132, 0.8466], ["O", "2i", 0.117, 0.2094, 0.8467], ["O", "2i", 0.1681, 0.1394, 0.5421], ["O", "2i", 0.1693, 0.6327, 0.5434], ["O", "2i", 0.2209, 0.0495, 0.2036], ["O", "2i", 0.2245, 0.5526, 0.2007], ["O", "2i", 0.3441, 0.43, 0.7212], ["O", "2i", 0.4702, 0.11, 0.7277], ["O", "2i", 0.4717, 0.7531, 0.7294]], "relaxed_in": "r²SCAN", "starting_structure": "a calculated one from the Materials Project"}, "ground_state": {"method": "r²SCAN", "program": "dft", "energy_above_hull_meV_per_atom": 4, "magnetic_order": "none"}, "notes_on_the_results": {"notes": ["Holes, whose edge lies at Γ: 1.24 mₑ at 2° from c, 40.2 at 4° from the normal to the ac plane and 55 at 4° from a, with a harmonic mean of 3.52. Their density-of-states mass, with all bands and valleys, is 6.70 mₑ. At the edge's own wavevector, the next band lies 0.31 eV lower. Among the states within 0.1 eV of the edge, that vertical distance falls to about 0.14 eV."]}, "run_times": {"this_property": ["r²SCAN single point with band energies, 5 runs (33 atoms, 24 k-points): from 18 s (bands at 295 k-points) to 31 s (bands at 61 k-points) on 16 vCPUs, summing to 1.9 min.", "BoltzTraP2, band interpolation and Boltzmann transport (33 atoms, 6 bands, 586 irreducible k-points): 5 s on 4 vCPUs (AMD EPYC).", "Together these used 31 vCPU-minutes."]}}